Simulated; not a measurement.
{"formula": "Cd2TeS", "space_group": "R3m", "property": "Seebeck coefficient against doping and temperature", "of": {"carriers": "holes"}, "method": {"name": "Boltzmann equation at a constant relaxation time, on r²SCAN's bands with spin–orbit coupling and without rVV10", "program": "The DFT code and BoltzTraP2 26.3.1", "known_error": "In our tests on 18 doped crystals with gaps under 1 eV in r²SCAN, it missed 76 measured coefficients by 24 μV/K in the median, and nine in ten by under 100."}, "notes": ["BoltzTraP2 interpolated the bands from 135 k-points that symmetry leaves distinct, and misses further points near the edges by about 1 meV.", "The undoped values hang on the gap, and the coefficient above all on the assumption that electrons and holes have the same relaxation time. At 300 K they hold only for a perfect crystal, since a real one's defects can outnumber so few carriers.", "Each mass is that of one parabolic band with as many holes and the same conductivity or Seebeck coefficient. Those are of the holes alone, and count the undoped crystal's own among them.", "While one sign of carrier conducts, the coefficient depends on how the relaxation time changes with energy, and not on its length. The second set of values has scattering in proportion to the density of states, which in doped crystals missed measurements by more, nearly always falling short, and sometimes had the wrong sign.", "The highest power factor is sought among the dopings of 10¹⁷ to 10²¹ per cm³ that give the coefficient the carriers' own sign, and leave the Fermi level within 0.5 eV of the gap.", "Doping only moves the Fermi level in the static crystal's bands, which is crude at 10²¹ per cm³. Phonon drag and polarons are left out, and whether the crystal can be so doped or so heated isn't calculated.", "The remaining notes are on the crystal's structure and ground state.", "The ground state's two gaps alone don't show whether spin–orbit coupling has inverted the bands.", "With spin–orbit coupling a gap in r²SCAN+rVV10 is usually too narrow, unless the bands are inverted, so it needn't be nearer the real one than the gap without."], "caution": "Some of these results are doubtful; see the notes after them.", "values": {"net_doping_per_cm3": [1e+18, 1e+19, 1e+20, 1e+21], "seebeck_coefficient_microvolt_per_K": {"300 K": [393, 214, 81, 21], "600 K": [21, 283, 140, 44], "900 K": [-59, 125, 182, 69]}, "seebeck_coefficient_with_scattering_by_density_of_states_microvolt_per_K": {"300 K": [274, 135, 37, 2], "600 K": [-214, 41, 78, 7], "900 K": [-160, -157, 73, 17]}, "seebeck_coefficient_by_axis_microvolt_per_K": {"a": {"300 K": [395, 215, 82, 20], "600 K": [95, 292, 141, 43], "900 K": [0, 180, 183, 68]}, "c": {"300 K": [325, 196, 38, 56], "600 K": [-308, -34, 101, 94], "900 K": [-253, -270, 82, 122]}}, "conductivity_over_relaxation_time_1e18_per_ohm_m_s": {"300 K": [0.093, 0.85, 6.2, 28], "600 K": [0.26, 0.68, 5.4, 28], "900 K": [0.96, 0.96, 4.7, 28]}, "conductivity_over_relaxation_time_by_axis_1e18_per_ohm_m_s": {"a": {"300 K": [0.14, 1.3, 9.1, 41], "600 K": [0.32, 1.0, 8.0, 41], "900 K": [1.1, 1.3, 7.0, 41]}, "c": {"300 K": [0.0066, 0.058, 0.29, 1.4], "600 K": [0.14, 0.06, 0.23, 1.5], "900 K": [0.68, 0.35, 0.23, 1.6]}}, "undoped_seebeck_coefficient_microvolt_per_K": {"300 K": -142, "600 K": -93, "900 K": -79}, "undoped_seebeck_coefficient_with_scattering_by_density_of_states_microvolt_per_K": {"300 K": -368, "600 K": -208, "900 K": -156}, "undoped_seebeck_coefficient_by_axis_microvolt_per_K": {"a": {"300 K": -56, "600 K": -30, "900 K": -23}, "c": {"300 K": -449, "600 K": -294, "900 K": -247}}, "undoped_conductivity_over_relaxation_time_1e18_per_ohm_m_s": {"300 K": 0.013, "600 K": 0.29, "900 K": 1.0}, "undoped_conductivity_over_relaxation_time_by_axis_1e18_per_ohm_m_s": {"a": {"300 K": 0.016, "600 K": 0.33, "900 K": 1.1}, "c": {"300 K": 0.0088, "600 K": 0.21, "900 K": 0.74}}, "undoped_carriers_of_each_sign_per_cm3": {"300 K": 4.1e+16, "600 K": 1.1e+18, "900 K": 4.7e+18}, "fermi_level_below_the_valence_band_top_eV": {"300 K": [-0.05, 0.01, 0.12, 0.43], "600 K": [-0.15, -0.05, 0.1, 0.43], "900 K": [-0.2, -0.13, 0.06, 0.41]}, "conductivity_mass_in_electron_masses": {"300 K": [0.31, 0.33, 0.46, 1.0], "600 K": [0.42, 0.43, 0.52, 1.0], "900 K": [0.53, 0.54, 0.6, 1.0]}, "seebeck_mass_in_electron_masses": {"300 K": [0.48, 0.51, 0.61, 0.68], "600 K": [0.56, 0.57, 0.6, 0.74], "900 K": [0.6, 0.6, 0.61, 0.79]}, "highest_power_factor_over_relaxation_time_1e10_W_per_m_K2_s": {"300 K": 4.7, "600 K": 11, "900 K": 16}, "doping_at_that_power_factor_per_cm3": {"300 K": 4e+19, "600 K": 8e+19, "900 K": 2e+20}, "seebeck_coefficient_at_that_power_factor_microvolt_per_K": {"300 K": 129, "600 K": 156, "900 K": 154}, "gap_of_these_bands_eV": 0.22}, "structure": {"cell": {"a": 4.365, "c": 21.5}, "sites": [["Cd", "3a", 0, 0, 0], ["Cd", "3a", 0, 0, 0.4827], ["Te", "3a", 0, 0, 0.6138], ["S", "3a", 0, 0, 0.1175]], "relaxed_in": "r²SCAN+rVV10", "starting_structure": "a calculated one from the Alexandria database"}, "ground_state": {"method": "r²SCAN+rVV10", "program": "dft", "energy_above_hull_meV_per_atom": 52, "magnetic_order": "none"}, "notes_on_the_results": {"notes": ["The undoped crystal's own electrons and holes change the coefficient by 10 μV/K or more up to 10¹⁹ per cm³ at 600 K and up to 10¹⁹ at 900 K, and the second set's often at heavier doping and lower temperature too. Those values, of which some even have their sign reversed, hang on the gap, and on giving electrons and holes the same relaxation time. r²SCAN usually makes a gap too narrow. HSE06 gives these bands a gap of 0.59 eV.", "The bands have a gap of 0.22 eV, against a gap of 0.47 eV without spin–orbit coupling.", "Within 0.3 eV of their top, the valence bands have maxima at Γ (one valley).", "The values without an axis are for grains of all orientations side by side. It can conduct under 5% as well along c as it does at best, so the coefficient there is of little use, and a few carriers of the other sign can set it.", "The remaining notes are on the crystal's structure and ground state.", "Another structure of this formula, one from Alexandria in space group I-42d, lies 33 meV per atom below the crystal.", "In r²SCAN+rVV10, a gap as narrow as this crystal's is often half the real one, or less."]}, "run_times": {"this_property": ["r²SCAN single point, 2 runs (4 atoms): 6 s (108 k-points) and 10 s (392 k-points) on 4 vCPUs (AMD EPYC).", "r²SCAN single point with band energies, 2 runs (4 atoms, 196 k-points): 8 s (bands at 3 k-points) and 15 s (bands at 98 k-points) on 4 vCPUs (AMD EPYC).", "r²SCAN+SOC single point with band energies, 3 runs (4 atoms, 196 k-points): from 22 s (bands at 12 k-points) to 35 s (bands at 48 k-points) on 4 vCPUs (Intel Xeon), summing to 91 s.", "r²SCAN+SOC single point with band energies (4 atoms, 196 k-points, bands at 52 k-points): 14 s on 16 vCPUs (Intel Xeon).", "BoltzTraP2, band interpolation and Boltzmann transport (4 atoms, 8 bands, 135 irreducible k-points): 11 s on 4 vCPUs (Intel Xeon).", "BoltzTraP2, band interpolation and search for valleys (4 atoms, 8 bands, 135 irreducible k-points): 10 s on 4 vCPUs (Intel Xeon).", "Together these used 14 vCPU-minutes."]}}